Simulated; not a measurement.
{"formula": "Na2SbF5", "space_group": "P2_12_12_1", "property": "spin–orbit splittings at the band edges", "method": {"name": "r²SCAN with spin–orbit coupling", "program": "dft", "known_error": "In our tests on 11 semiconductors with no atom heavier than tellurium, r²SCAN's split-off energies were typically 5% under the measured ones (in Carrier and Wei, arXiv:cond-mat/0403409), while its gaps are usually too narrow, and its spin splittings have had only one test against measurement (Sakano et al., arXiv:1205.3005)."}, "notes": ["The bands, and so the gap, were made self-consistent with spin–orbit coupling, with no atom moved.", "Coordinates of k are in the reciprocal axes of the conventional cell.", "The remaining notes are on the crystal's structure and ground state.", "The gap of a halide in r²SCAN is typically 25 to 35% too narrow, by our tests."], "caution": "The crystal's structure or ground state is in some doubt; see the notes after the results.", "values": {"r²SCAN_gap_without_the_coupling_eV": 5.4, "r²SCAN_gap_with_the_coupling_eV": 5.36, "valence_top_at": "near k = (0.42, 0, 0)", "conduction_bottom_at": "zone-boundary point k = (0.5, 0, 0.5)", "valence_spin_splitting_meV": 4, "conduction_spin_splitting_meV": 0}, "structure": {"cell": {"a": 5.414, "b": 8.092, "c": 11.098}, "sites": [["Na", "4a", 0.0027, 0.1103, 0.2385], ["Na", "4a", 0.0799, 0.6447, 0.9352], ["Sb", "4a", 0.0128, 0.0766, 0.8797], ["F", "4a", 0.1135, -0.0015, 0.7091], ["F", "4a", 0.1384, 0.5554, 0.4475], ["F", "4a", 0.1811, 0.36, 0.2058], ["F", "4a", 0.1735, 0.3627, 0.627], ["F", "4a", 0.2185, 0.1022, 0.4259]], "relaxed_in": "r²SCAN", "starting_structure": "a calculated one from the Materials Project"}, "ground_state": {"method": "r²SCAN", "program": "dft", "energy_above_hull_meV_per_atom": 0, "magnetic_order": "none"}, "notes_on_the_results": {"notes": ["Without the coupling, neither edge is a threefold level that lies clear of the other bands, so no split-off energy is given.", "Spins at the valence edge: the band's two branches lie 4.2 meV apart. The edge lies 0.097 Å⁻¹ from the zone-boundary point k = (0.5, 0, 0), where time reversal makes them meet, and 8.8 meV higher than the band there. That is more than the splitting, so the edge has been moved by something else, and no linear coefficient describes it.", "Spins at the conduction edge: the band's two branches lie within 1 meV of each other. At the zone-boundary point k = (0.5, 0, 0.5) the level is fourfold, or nearly, so no one linear coefficient describes it.", "The remaining notes are on the crystal's structure and ground state.", "Learned potentials relaxed some other structures of this formula and put them higher, and DFT didn't calculate them, so one may still be lower."]}, "run_times": {"this_property": ["r²SCAN+SOC single point with band energies (32 atoms, 24 k-points, with a search for the band edges over many further k-points): 2.9 min on 16 vCPUs (AMD EPYC)."]}}